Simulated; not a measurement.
{"formula": "Hf", "space_group": "R-3m", "property": "Bader charges", "method": {"name": "r²SCAN, with Bader's analysis of the density", "program": "our DFT code", "known_error": "In our tests on over 100 crystals, our DFT code's and VASP's mean charges of an element differed by 0.01 e in the median, and by about 0.3 e at most, in perchlorates, where our DFT code's match a calculation with all the electrons."}, "notes": ["Sites are numbered by element in the order of the structure's list, and are given only where an element's atoms differ by 0.05 e or more.", "A Bader charge is not an oxidation state: in a salt it's usually smaller, and in an alloy it also counts how the atoms share the space.", "Our own script averages the atoms' charges, and gives any maximum of the density on a bond between two like atoms of a non-metal or metalloid to those atoms.", "Electrons between the atoms, as in an electride, count as an atom's unless the density has a maximum there.", "The values leave out spin–orbit coupling."], "values": {"mean_charges_e": {"Hf": 0.01}, "charges_of_unlike_sites_e": {"Hf1": 0.25, "Hf2": -0.11}, "mean_basin_volumes_Å3": {"Hf": 22.4}}, "structure": {"cell": {"a": 3.19, "c": 22.916}, "sites": [["Hf", "3a", 0, 0, 0], ["Hf", "6c", 0, 0, 0.2226]], "relaxed_in": "r²SCAN", "starting_structure": "a calculated one from the Open Quantum Materials Database"}, "ground_state": {"method": "r²SCAN", "program": "our DFT code", "energy_above_hull_meV_per_atom": 35, "magnetic_order": "none"}, "notes_on_the_results": {"notes": ["The remaining notes are on the crystal's structure and ground state.", "Another structure of this formula, a measured one (COD 1539076) in space group P6_3/mmc, lies 35 meV per atom below the crystal."]}, "run_times": {"this_property": ["Our DFT code, r²SCAN single point with Bader charges (3 atoms, 3,267 k-points): 49 s on 4 vCPUs (Intel Xeon)."]}}